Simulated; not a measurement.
{"formula": "Ba6Ge25", "space_group": "P4_132", "property": "a calculation that gave no result", "of": "the elastic constants, and the bulk, shear and Young's moduli, in a hybrid", "method": {"name": "small strains in a hybrid, starting from the crystal as relaxed in PBE0", "program": "dft", "in_general": "The crystal is strained slightly along each independent direction, in the hybrid that relaxed it and its own magnetic order. Each cell's atoms are relaxed on a coarse k-mesh, and r²SCAN's change of stress on a fine one corrects for that, except in a magnetic or correlated insulator, or where a strain nearly closes r²SCAN's gap. The moduli are Hill's means at 0 K. The DFT code relaxes the crystal and each strained cell's atoms, and gives the stresses. Our own scripts combine them and fit the constants."}, "notes": ["Its times may leave out other runs that it had begun."], "structure": {"cell": {"a": 14.627}, "sites": [["Ba", "4a", 0.375, 0.375, 0.375], ["Ba", "8c", 0.0581, 0.0581, 0.0581], ["Ba", "12d", 0.125, 0.19, 0.44], ["Ge", "8c", 0.216, 0.216, 0.216], ["Ge", "8c", 0.8257, 0.8257, 0.8257], ["Ge", "12d", 0.125, 0.8292, 0.0792], ["Ge", "24e", -0.0016, 0.2944, 0.0421], ["Ge", "24e", 0.0099, 0.3741, 0.3162], ["Ge", "24e", 0.0837, 0.5842, 0.6463]], "relaxed_in": "PBE0", "starting_structure": "a measured one from the Crystallography Open Database"}, "notes_on_the_results": {"notes": ["For this cell, the hybrid's levels need more than 48 GiB of memory, and no run with more gave a result here."]}, "run_times": {"this_calculation": ["r²SCAN relaxation in a fixed cell for the elastic constants (124 atoms, 4×4×4 k-mesh, 4 steps): 64 min on 16 vCPUs (AMD EPYC).", "r²SCAN relaxation in a fixed cell for the elastic constants, 2 runs (124 atoms, 4×4×4 k-mesh): 3.2 h (13 steps) and 5.6 h (10 steps) on 32 vCPUs.", "The DFT code, check of an input that wasn't run for the elastic constants, unfinished, 2 runs: 65 to 99 s each on 32 vCPUs (Intel Xeon).", "Together these used 300 vCPU-hours."]}}